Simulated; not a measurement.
{"formula": "Ta2CoNiIr2Zn2", "space_group": "P-4m2", "property": "magnetocrystalline anisotropy and orbital moments", "method": {"name": "r²SCAN with spin–orbit coupling, in the projected form, by second variation, summed by tetrahedra", "program": "dft", "known_error": "On 20 ferromagnetic metals in our tests, given their measured structures and orders, it had the measured easy direction for 16 and the anisotropy constant within a factor of two for 10, but another order can reverse its sign. r²SCAN has no unique form for spins that can tilt. On 60 random magnets with small cells, in the DFT code but with smearing, older PAW data and coarser k-meshes, the spin–orbit part in its multicollinear form, which we trust less, differed from the projected form's by a median of 21%, and had the other sign for 6. In the projected form, second variation came within 10% of self-consistent runs for 56 of the 58 of those that had both."}, "notes": ["In the calculated order, spins are opposed in all of the Co–Co pairs at 4.30 Å and in none at 6.09 Å. The real crystal's pattern can be another.", "With so heavy an element, second variation can be a third off a self-consistent result.", "The anisotropy is for 0 K, and includes the dipolar energy. We haven't tested the orbital moments against measurements.", "An element's sites are numbered as they come in the structure.", "The remaining notes are on the crystal's structure and ground state.", "r²SCAN puts the magnetic metals Cr, Fe and Co too low in energy beside many of their compounds, so one that has been made can seem unstable, most of all where that element is among its competing phases.", "r²SCAN can give a metal moments that are too large, or that the real one lacks, and can choose the wrong order."], "structure": {"cell": {"a": 4.303, "c": 6.089}, "sites": [["Ta", "2g", 0, 0.5, 0.2497], ["Co", "1a", 0, 0, 0], ["Ni", "1c", 0.5, 0.5, 0.5], ["Ir", "1b", 0.5, 0.5, 0], ["Ir", "1d", 0, 0, 0.5], ["Zn", "2g", 0, 0.5, 0.7501]], "relaxed_in": "r²SCAN", "starting_structure": "a calculated one from the Open Quantum Materials Database"}, "values": {"anisotropy_constant_MJ_per_m3": 0.9, "anisotropy_energy_meV_per_magnetic_atom": 0.63, "easy_axis": "c", "direction_is_clear_of_the_k_point_error": true, "orbital_moments_μB": {"spins along c": {"Co": 0.055, "Ir2": 0.013}, "spins along a": {"Co": 0.058, "Ir2": 0.022}}}, "ground_state": {"method": "r²SCAN", "program": "dft", "energy_above_hull_meV_per_atom": 19, "magnetic_order": "antiferromagnetic"}, "notes_on_the_results": {"notes": ["Spin–orbit coupling is added to the collinear state by second variation. In r²SCAN the spin moments within atomic spheres are Co ±1.57, Ir2 ±0.11 μB.", "The easy axis is c. Spins at right angles to it, along a, cost 0.63 meV per magnetic atom more, so K = 0.90 MJ/m³, to within about 0.04 from the k-points and how they are summed.", "In meV per magnetic atom, the energy along a less that along c is made of +0.62 from spin–orbit coupling in second variation with smearing, +0.01 from removing the smearing and +0.00 from the dipolar fields between the atoms (without a sample's shape). Half the change in each element's spin–orbit energy is Ta +0.51, Co −0.07, Ni +0.00, Ir +0.10, Zn −0.02. That splits what two elements cause together equally between them, and would add up to the first part if second order were exact.", "Orbital moments are means over a site's atoms, projected on orthogonalised (Löwdin) atomic orbitals, in second variation, and positive where parallel to the atom's spin.", "The dipolar part is summed over the spin density of the run without spin–orbit coupling. It leaves out each atom's field on itself, taking an atom to be all the points that lie nearest to it.", "In its projected form, r²SCAN sees the spin density only along the direction that is being tested, so a tilt of the spins away from that direction has no exchange field.", "The finest k-mesh has 1,728 points. The directions' energies are summed on it by tetrahedra, which have no smearing but converge more slowly with the k-mesh. The density, the spin and orbital moments and the elements' shares have a Gaussian smearing of 0.1 eV. The PAW data and the cutoff, of 627 eV, are the defaults of the DFT code."]}, "run_times": {"this_property": ["r²SCAN single point (16 atoms, 216 k-points, spin-polarised): 40 s on 8 vCPUs (Intel Xeon).", "NumPy and SciPy, dipolar sum over the spin density: 6 s on 8 vCPUs (Intel Xeon).", "r²SCAN single point with force-theorem magnetic anisotropy, continued from the converged state (16 atoms, 216 k-points, 1,728-point k-mesh for the non-self-consistent bands, spin-polarised): 6.4 min on 8 vCPUs (Intel Xeon).", "Together these used 57 vCPU-minutes."]}}